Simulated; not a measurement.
{"material": "amorphous Hf₇₄Si₂₆ oxide", "nominal_atomic_percent": {"Hf": 24.67, "O": 66.67, "Si": 8.67}, "how_its_cells_were_made": "The learned potential PET-MAD-S 1.6 cooled 6 melts of about 102 atoms (starting temperature 4300 to 4400 K) at 94 to 98 K/ps, with its pressure corrected to DFT's, to 45% of their starting temperature, and then to 300 K in a few ps. VASP, in r²SCAN+rVV10 without spin, then relaxed each glass's atoms and volume at 0 K. Springs kept the hot anions from pairing. So fast a quench leaves more disorder than a real glass has, and the composition may really crystallise or unmix.", "cell": "Number 1 of 6. One cell's values scatter about the glass's.", "atoms_in_the_cell": {"Hf": 25, "O": 68, "Si": 9}, "structure": {"method": "A learned potential's quench, last relaxed in r²SCAN+rVV10 by our DFT code.", "cubic_cell_side_angstrom": 10.878, "positions_angstrom": {"Hf": [[4.84, 8.93, 5.05], [4.05, 1.97, 10.4], [10.82, 5.65, 5.34], [1.85, 10.27, 0.0], [8.11, 5.51, 9.9], [1.89, 8.24, 3.26], [3.48, 0.25, 2.93], [8.05, 8.2, 4.51], [6.45, 1.58, 4.43], [3.14, 6.36, 5.88], [5.89, 10.7, 7.74], [8.99, 0.97, 6.82], [9.85, 6.41, 1.7], [2.77, 0.35, 7.53], [2.45, 2.98, 5.01], [6.67, 7.19, 7.33], [4.65, 4.05, 3.24], [2.39, 6.12, 0.09], [6.56, 10.08, 2.18], [4.94, 7.41, 2.06], [9.99, 2.57, 3.96], [10.31, 10.1, 2.16], [7.67, 5.12, 3.85], [7.41, 8.52, 10.1], [9.42, 2.81, 1.01]], "O": [[4.45, 5.91, 0.39], [1.8, 7.98, 10.27], [4.76, 3.72, 9.69], [7.79, 10.33, 0.38], [4.88, 7.21, 6.44], [5.71, 0.88, 10.86], [6.33, 8.25, 0.85], [4.53, 9.63, 1.94], [2.3, 9.73, 8.86], [8.47, 9.57, 3.01], [8.52, 7.94, 8.14], [4.27, 10.17, 6.63], [3.0, 9.64, 4.25], [8.4, 1.84, 4.93], [0.56, 3.66, 4.93], [4.48, 0.95, 8.65], [10.87, 8.04, 2.17], [2.74, 2.11, 6.67], [5.77, 5.68, 2.84], [10.57, 0.89, 8.21], [7.98, 2.18, 10.74], [2.91, 7.39, 1.71], [0.89, 3.22, 8.38], [10.21, 5.13, 7.54], [8.6, 3.6, 2.8], [1.8, 1.13, 4.08], [0.98, 5.62, 1.48], [0.28, 9.77, 4.05], [10.11, 5.58, 3.56], [8.82, 7.2, 10.83], [6.84, 4.73, 0.23], [10.59, 1.14, 5.44], [8.78, 2.83, 7.65], [7.67, 5.21, 7.81], [1.77, 9.96, 2.03], [8.2, 6.85, 2.84], [1.32, 5.68, 9.3], [7.31, 6.47, 5.36], [1.67, 5.09, 6.7], [1.51, 10.34, 6.31], [6.19, 8.38, 3.52], [6.31, 3.62, 4.34], [4.21, 2.1, 3.87], [10.75, 2.23, 10.58], [2.38, 3.93, 0.36], [9.51, 4.76, 0.36], [5.37, 10.7, 4.08], [6.61, 6.74, 9.41], [2.02, 1.21, 9.5], [6.82, 0.84, 6.36], [6.09, 8.91, 8.58], [4.87, 3.38, 1.31], [2.59, 7.42, 7.57], [3.77, 4.58, 5.14], [6.79, 8.92, 6.0], [0.31, 3.19, 2.2], [1.43, 6.89, 4.78], [6.92, 1.11, 2.58], [9.86, 1.16, 2.45], [3.81, 7.35, 4.08], [2.59, 4.08, 2.98], [9.74, 7.47, 5.82], [8.93, 4.43, 5.48], [9.28, 9.86, 6.54], [0.18, 8.32, 8.07], [7.56, 0.35, 8.87], [10.85, 10.3, 0.22], [3.09, 0.91, 0.98]], "Si": [[0.87, 0.08, 5.0], [5.26, 4.49, 0.15], [9.73, 8.45, 7.17], [0.88, 4.76, 8.09], [1.7, 8.22, 8.61], [1.55, 4.06, 1.74], [8.8, 4.3, 7.09], [7.27, 0.8, 10.42], [0.49, 1.87, 9.17]]}}, "density": {"method": "The volume that VASP's r²SCAN+rVV10 gave after the learned potential's quench.", "known_error": "It was 4% from the measured density (root mean square) in 45 oxide glasses and dense films.", "g_per_cm3": 7.49}, "thermal_conductivity": {"method": "Calculated by the harmonic theory of Allen and Feldman, in r²SCAN+rVV10 without spin, by our plane-wave PAW DFT code. That relaxed the cell's atoms again at its volume, to 0.003 eV/Å, and found its force constants by perturbation theory, at 500 eV and Γ. They were interpolated to 4×4×4 wavevectors, with the long-ranged forces of the Born charges. A mode's diffusivity sums its couplings to the others by the heat flux, and we gave that sum's delta function a Gaussian's standard deviation of 1.2 meV, which is four spacings of the lower half of the modes. The modes have Bose–Einstein statistics, and the structure is frozen at every temperature. Anharmonicity, the long free paths of sound waves, any electrons' heat and a film's interfaces are left out.", "known_error": "It usually reads low, and it failed its check on films. For about 55 bulk oxide glasses at room temperature, it gave a median 0.8 of the measured value, and 0.65 to 1.1 for eight in ten. About a quarter of those were measured as diffusivities, which we multiplied by our own heat capacities. For 19 oxide and nitride films the median was 0.8 too, but that range was 0.5 to 1.6, and it predicted the changes between one laboratory's films no better than assuming none. In–Zn and In–Ga–Zn oxides read 0.45 to 0.75, and no oxide of Hf or Zr could be checked. Other temperatures are nearly unchecked, and the cold values can be much lower still, as Si₃N₄'s was at 100 K.", "at_300_k_w_per_m_k": 0.725, "along_x_y_and_z_at_300_k_w_per_m_k": [0.711, 0.731, 0.731], "by_temperature_w_per_m_k": {"100 K": 0.37, "150 K": 0.502, "200 K": 0.6, "250 K": 0.672, "300 K": 0.725, "400 K": 0.791, "500 K": 0.83, "600 K": 0.853}}, "dielectric_response": {"method": "Perturbation theory in r²SCAN+rVV10 by our DFT code, on a shifted 2×2×2 mesh, with the ions' part from the harmonic modes at Γ. One soft mode can dominate that part in a cell.", "known_error": "These weren't themselves checked against measurements. In 356 oxide cells both constants were a median 2% above those of a method in VASP, whose static constant erred by about 25% against measured oxides. That one was 1.6 to 1.8 times too high for five of nine films with much La or Zr, and only 0.4 to 0.6 of the four highest measured constants, those of Nb₂O₅, SrTa₂O₆, LaLuO₃ and a bismuth borate.", "electronic_dielectric_constant": 3.75, "static_dielectric_constant": 17.5, "mean_born_charges_e": {"Hf": 4.89, "O": -2.27, "Si": 3.55}}, "run_times": ["r²SCAN+rVV10 relaxation, perturbation theory with a field and Allen–Feldman sums in our DFT code (102 atoms): 804 s on 16 vCPUs (AMD EPYC)."]}